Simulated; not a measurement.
{"material": "Lu₃Si₅ on AlAs(001)", "family": "semiconductors under one contact", "design": {"semiconductor": "AlAs", "face": "(001)", "contact": "Lu3Si5"}, "name": "Lu₃Si₅ on AlAs(001)", "semiconductor": "AlAs", "semiconductor_face": "(001)", "contact": "Lu3Si5", "contact_structure": "AlB₂ type with ordered vacancies", "contact_space_group": "P-62m", "spin": "none, so any magnetic order is left out", "terminating_element": null, "segregated_element": null, "method": "Periodic cells of alternating semiconductor and contact, each with two interfaces and its own orientation of the contact, which takes the strain. The learned potential PET-MAD chose each cell's endings and arrangement. Our DFT code then relaxed all but the semiconductor's middle in r²SCAN (PAW, 480 eV). A barrier joins r²SCAN's Fermi level to the bulk's HSE06 band edges through the electrostatic potential in that middle, with spin–orbit coupling in the valence edge. It and the interface energy are means of the cell's two interfaces. The interface energy is against the bulk semiconductor and the strained contact, whose strain energy is the learned potential's, at the chemical potentials given, which are in the middle of any range that is left free, and against the pure element for any added atoms. That with no reservoir has each cell at the potentials that favour it least, of those that the two crystals allow. A relaxation has settled once its forces are under 0.12 eV/Å and the next step promises under 0.03 eV, or once they are under 0.35 eV/Å and two steps have gained under 0.03 eV.", "check_against_measurements": {"summary": "The calculated electron barriers were compared with 84 published values, for cleanly laid metals and a few silicides on 16 semiconductors, and their difference between two semiconductors under one contact was 0.42 eV off (root mean square), or 0.38 eV without two partly finished cases. Diamond, SiC, GaN and ZnO were then set aside, as their barriers had been 0.6 to 1.2 eV off in separate checks of changing the contact, and on the other eleven it was 0.30 eV off, against 0.58 eV for predicting none, with barriers that were 0.16 eV too low on average, and nearly 0.4 eV on ZnS, ZnTe and CdTe. The difference between two contacts on one III–V crystal was worse than predicting none, and so was that between two nitrides or other such compounds on Si or Ge. On Ge, counting a later comparison, six of the seven contacts that were calculated under 0.35 eV measure 0.49 to 0.60. The ordered alloys, InAs, GaSb, AlSb, AlP, BP, BAs, BeTe, CdSe, the polar faces of CdS, compound contacts on any of these but Si and Ge, hole barriers, interface energies and the effect of changing the face are unchecked.", "properties": {"electron barrier": {"bar": "missed, with an error in a change of 0.42 eV, against a bar of 0.40 and 1.50 for predicting no change, once two partly finished cases are counted", "least_change_taken_as_resolved": "0.45 eV"}}, "failed": {"a barrier's change between two contacts on one III–V crystal": "an error in a change of 0.22 eV, against a bar of 0.40 and 0.17 for predicting no change", "a barrier's change between two nitrides or other such compounds on Si or Ge": "an error in a change of 0.36 eV, against a bar of 0.40 and 0.26 for predicting no change"}}, "known_limit": "Where our DFT code holds a lanthanide's 4f shell in the core, it uses pslibrary's PAW files with an added f projector. That projector was set by agreement with VASP, so a repeat in VASP isn't wholly independent.", "notes": ["arsenic's chemical potential is against its layers as r²SCAN relaxed them, which lie much further apart than in grey arsenic", "the 4f electrons of Lu are held in the core, as for a trivalent atom", "every interface is clean and at 0 K; the search lets the outer 3 to 4 Å of each crystal mix, which for a reactive metal can take up most or all of the contact, as that may be only 11 Å thick", "the search is short and can miss the lowest arrangement, and the barriers have no image lowering or band bending", "the k-mesh is shifted to leave out the zone's centre, so states at a band's very edge aren't sampled; a negative barrier means that the Fermi level lies in the band, and its size is rough", "VASP supplied the band edges' small steps from the k-mesh to the true extrema, and the spin–orbit shift"], "caution": "Some of these results are doubtful; see the notes after them.", "electron_barrier_eV": 0.53, "hole_barrier_eV": 1.47, "hse06_band_gap_eV": 1.99, "interface_energy_J_per_m2": 0.31, "interface_energy_with_no_reservoir_J_per_m2": 1.2, "values_are": "means over the cells", "cells_without_a_result": 0, "barrier_standard_error_eV": 0.14, "barrier_standard_error_is": "from the 0.14 eV by which such a contact's cells usually scatter", "chemical_potentials_against_the_elements_eV": {"Al": -0.63, "As": -0.63, "Lu": -0.87, "Si": -0.52}, "cells": [{"contact_face": "(10-10)", "contact_strains_percent": [-1.1, -6.6], "area_angstrom2": 96.7, "formula": "Al48As55Lu38Si51", "electron_barrier_eV": 0.53, "hole_barrier_eV": 1.47, "interface_energy_J_per_m2": 0.31, "rough_electron_barriers_at_the_semiconductors_upper_and_lower_faces_from_the_field_in_its_middle_eV": [0.42, 0.64], "k_mesh": [4, 2, 1], "largest_force_eV_per_angstrom": 0.092, "relaxation_settled": true, "thickest_mixed_layer_angstrom": 1.6, "contact_atoms": 89, "contact_atoms_over_3.6_angstrom_from_the_semiconductors": 69, "structure_from_the_learned_potential": {"lattice_angstrom": [[8.028, 0.0, 0.0], [0.0, 12.041, 0.0], [0.043, -4.098, 41.713]], "species": ["Si", "Si", "Si", "Si", "Si", "Lu", "Lu", "Si", "Lu", "Lu", "Si", "Si", "Lu", "Lu", "Lu", "Lu", "Si", "As", "As", "As", "As", "As", "As", "Lu", "Al", "Al", "Al", "Al", "Al", "Al", "As", "As", "As", "As", "As", "As", "Al", "Al", "Al", "Al", "Al", "Al", "As", "As", "As", "As", "As", "As", "Al", "Al", "Al", "Al", "Al", "Al", "As", "As", "As", "As", "As", "As", "Al", "Al", "Al", "Al", "Al", "Al", "As", "As", "As", "As", "As", "As", "Al", "Al", "Al", "Al", "Al", "Al", "As", "As", "As", "As", "As", "As", "Al", "Al", "Al", "Al", "Al", "Al", "As", "As", "As", "As", "As", "As", "Al", "Al", "Al", "Al", "Al", "Al", "As", "As", "As", "As", "As", "As", "Al", "Al", "Al", "Al", "Al", "Al", "As", "As", "As", "As", "As", "As", "Lu", "As", "Si", "Lu", "Lu", "Lu", "Lu", "Si", "Si", "Si", "Si", "Si", "Si", "Si", "Si", "Si", "Lu", "Lu", "Lu", "Lu", "Lu", "Lu", "Lu", "Lu", "Si", "Si", "Si", "Si", "Si", "Si", "Si", "Si", "Lu", "Lu", "Lu", "Lu", "Si", "Si", "Si", "Si", "Si", "Si", "Si", "Si", "Si", "Si", "Si", "Si", "Lu", "Lu", "Lu", "Lu", "Lu", "Lu", "Lu", "Lu", "Si", "Si", "Si", "Si", "Si", "Si", "Si", "Si", "Lu", "Lu", "Lu", "Lu", "Si", "Si", "Si", "Si"], "cartesian_positions_angstrom": [[8.033, 2.27, -15.354], [4.017, 2.252, -15.315], [8.031, 8.314, -15.283], [4.018, 8.267, -15.215], [4.017, -0.012, -14.98], [2.025, 10.121, -14.948], [6.012, 10.121, -14.945], [8.031, 0.003, -14.957], [2.023, 4.099, -14.929], [6.013, 4.098, -14.928], [8.031, 6.068, -14.932], [4.017, 6.01, -14.878], [5.985, 1.012, -13.204], [2.054, 1.012, -13.203], [6.017, 7.291, -13.154], [2.016, 7.293, -13.154], [8.033, 4.69, -12.976], [6.131, 10.19, -12.182], [1.9, 10.194, -12.184], [4.016, 1.987, -11.477], [4.014, 6.443, -11.393], [8.029, 1.83, -11.366], [8.029, 6.404, -11.28], [8.03, 11.247, -10.55], [2.083, 2.011, -9.964], [5.948, 2.01, -9.963], [2.09, 6.115, -9.92], [5.938, 6.115, -9.92], [5.255, 9.918, -9.922], [2.774, 9.924, -9.92], [6.014, 4.041, -8.592], [2.014, 4.041, -8.591], [1.998, 11.992, -8.56], [6.027, 11.991, -8.562], [6.038, 8.07, -8.478], [1.993, 8.071, -8.479], [8.027, 4.04, -7.154], [4.014, 4.015, -7.138], [4.014, 8.002, -7.077], [4.014, 12.009, -7.092], [8.028, 8.055, -7.065], [8.025, 12.042, -7.064], [4.014, 2.002, -5.715], [4.013, 5.99, -5.68], [4.014, 10.018, -5.679], [8.027, 2.037, -5.71], [8.028, 6.019, -5.695], [8.027, 10.049, -5.657], [6.021, 10.034, -4.257], [6.021, 2.007, -4.257], [6.021, 6.021, -4.257], [2.007, 10.034, -4.257], [2.007, 2.007, -4.257], [2.007, 6.021, -4.257], [6.021, 0.0, -2.838], [6.021, 4.014, -2.838], [6.021, 8.028, -2.838], [2.007, 12.041, -2.838], [2.007, 4.014, -2.838], [2.007, 8.028, -2.838], [0.0, 8.028, -1.419], [0.0, 0.0, -1.419], [0.0, 4.014, -1.419], [4.014, 8.028, -1.419], [4.014, 0.0, -1.419], [4.014, 4.014, -1.419], [0.0, 10.034, 0.0], [0.0, 2.007, 0.0], [0.0, 6.021, 0.0], [4.014, 10.034, 0.0], [4.014, 2.007, 0.0], [4.014, 6.021, 0.0], [2.007, 6.021, 1.419], [2.007, 10.034, 1.419], [2.007, 2.007, 1.419], [6.021, 6.021, 1.419], [6.021, 10.034, 1.419], [6.021, 2.007, 1.419], [2.007, 8.028, 2.838], [2.007, 0.0, 2.838], [2.007, 4.014, 2.838], [6.021, 8.028, 2.838], [6.021, 0.0, 2.838], [6.021, 4.014, 2.838], [4.014, 4.014, 4.257], [4.014, 8.028, 4.257], [4.014, 0.0, 4.257], [8.028, 4.014, 4.257], [8.028, 8.028, 4.257], [8.028, 0.0, 4.257], [4.007, 6.022, 5.68], [4.032, 10.046, 5.695], [4.034, 1.994, 5.697], [8.039, 6.02, 5.684], [8.006, 10.045, 5.694], [8.006, 1.995, 5.697], [2.004, 9.99, 7.055], [2.006, 2.051, 7.059], [6.021, 6.022, 7.064], [2.012, 6.021, 7.104], [6.019, 10.06, 7.144], [6.019, 1.978, 7.15], [1.988, 12.038, 8.442], [6.023, 4.02, 8.497], [6.025, 8.024, 8.5], [2.011, 8.036, 8.531], [2.029, 4.008, 8.532], [6.005, 12.036, 8.693], [8.021, 3.964, 9.891], [4.039, 8.145, 9.91], [8.013, 8.159, 9.913], [4.051, 3.905, 9.927], [3.817, 12.037, 9.993], [0.154, 0.011, 9.992], [4.108, 6.029, 11.215], [7.968, 6.051, 11.231], [8.022, 2.064, 11.462], [4.005, 2.029, 11.514], [3.999, 9.99, 11.522], [0.006, 10.025, 11.518], [5.963, 12.015, 11.927], [2.032, 5.954, 12.628], [6.036, 5.947, 12.709], [2.023, 9.037, 13.377], [2.023, 2.922, 13.385], [6.072, 8.845, 13.38], [6.073, 3.076, 13.41], [0.136, 0.338, 13.62], [4.085, 10.293, 14.962], [0.052, 4.253, 14.99], [0.035, 10.241, 15.073], [4.037, 4.184, 15.056], [4.07, 1.88, 15.192], [4.044, 7.985, 15.21], [0.045, 7.922, 15.212], [0.041, 1.975, 15.355], [6.039, 6.084, 15.517], [2.069, 6.094, 15.514], [6.08, 0.077, 15.587], [2.051, 0.069, 15.61], [6.079, 9.078, 17.104], [6.051, 3.069, 17.124], [2.041, 9.081, 17.116], [2.069, 3.063, 17.131], [0.045, 11.026, 17.308], [0.05, 4.986, 17.251], [4.068, 10.993, 17.264], [4.054, 4.998, 17.281], [0.048, 1.271, 17.709], [0.049, 7.268, 17.606], [4.067, 1.24, 17.605], [4.06, 7.286, 17.602], [6.058, 11.905, 19.167], [6.07, 5.892, 19.138], [2.064, 11.903, 19.169], [2.048, 5.893, 19.14], [0.047, 9.515, 19.154], [0.048, 3.524, 19.149], [4.066, 9.524, 19.146], [4.063, 3.49, 19.154], [0.048, 1.247, 20.617], [0.048, 7.269, 20.602], [4.062, 1.25, 20.609], [4.062, 7.274, 20.593], [0.046, 11.001, 21.071], [0.046, 4.983, 21.073], [4.061, 11.001, 21.078], [4.06, 4.988, 21.049], [6.07, 3.065, 21.162], [6.066, 9.085, 21.154], [2.051, 3.064, 21.162], [2.055, 9.085, 21.152], [6.073, 0.053, 22.821], [6.072, 6.077, 22.797], [2.049, 0.053, 22.82], [2.051, 6.076, 22.798], [0.047, 2.01, 22.954], [0.047, 8.028, 22.914], [4.06, 2.0, 22.92], [4.06, 8.028, 22.916], [0.049, 4.294, 23.468], [0.049, 10.304, 23.469], [4.064, 4.283, 23.398], [4.063, 10.316, 23.477], [6.046, 2.877, 24.862], [6.064, 8.87, 24.838], [2.076, 2.878, 24.861], [2.058, 8.87, 24.837], [0.049, 0.519, 24.848], [0.05, 6.547, 24.811], [4.063, 0.552, 24.826], [4.064, 6.513, 24.795]]}, "structure_relaxed_in_r2scan": {"lattice_angstrom": [[8.028, 0.0, 0.0], [0.0, 12.041, 0.0], [0.048, -4.132, 41.773]], "species": ["Si", "Si", "Si", "Si", "Si", "Lu", "Lu", "Si", "Lu", "Lu", "Si", "Si", "Lu", "Lu", "Lu", "Lu", "Si", "As", "As", "As", "As", "As", "As", "Lu", "Al", "Al", "Al", "Al", "Al", "Al", "As", "As", "As", "As", "As", "As", "Al", "Al", "Al", "Al", "Al", "Al", "As", "As", "As", "As", "As", "As", "Al", "Al", "Al", "Al", "Al", "Al", "As", "As", "As", "As", "As", "As", "Al", "Al", "Al", "Al", "Al", "Al", "As", "As", "As", "As", "As", "As", "Al", "Al", "Al", "Al", "Al", "Al", "As", "As", "As", "As", "As", "As", "Al", "Al", "Al", "Al", "Al", "Al", "As", "As", "As", "As", "As", "As", "Al", "Al", "Al", "Al", "Al", "Al", "As", "As", "As", "As", "As", "As", "Al", "Al", "Al", "Al", "Al", "Al", "As", "As", "As", "As", "As", "As", "Lu", "As", "Si", "Lu", "Lu", "Lu", "Lu", "Si", "Si", "Si", "Si", "Si", "Si", "Si", "Si", "Si", "Lu", "Lu", "Lu", "Lu", "Lu", "Lu", "Lu", "Lu", "Si", "Si", "Si", "Si", "Si", "Si", "Si", "Si", "Lu", "Lu", "Lu", "Lu", "Si", "Si", "Si", "Si", "Si", "Si", "Si", "Si", "Si", "Si", "Si", "Si", "Lu", "Lu", "Lu", "Lu", "Lu", "Lu", "Lu", "Lu", "Si", "Si", "Si", "Si", "Si", "Si", "Si", "Si", "Lu", "Lu", "Lu", "Lu", "Si", "Si", "Si", "Si"], "cartesian_positions_angstrom": [[8.03, 2.273, -15.352], [4.015, 2.277, -15.286], [8.028, 8.335, -15.256], [4.015, 8.28, -15.223], [4.015, -0.012, -14.963], [2.028, 10.143, -14.945], [6.002, 10.143, -14.946], [8.03, -0.015, -14.947], [2.002, 4.117, -14.962], [6.029, 4.117, -14.963], [8.029, 6.072, -14.964], [4.015, 5.989, -14.863], [5.978, 0.995, -13.185], [2.053, 0.996, -13.185], [6.016, 7.313, -13.159], [2.014, 7.313, -13.159], [8.028, 4.691, -12.986], [6.152, 10.171, -12.184], [1.876, 10.172, -12.184], [4.015, 1.972, -11.435], [4.014, 6.467, -11.361], [8.028, 1.828, -11.347], [8.028, 6.449, -11.295], [8.028, 11.226, -10.538], [2.08, 1.986, -9.948], [5.95, 1.986, -9.947], [2.08, 6.12, -9.929], [5.949, 6.12, -9.929], [5.248, 9.912, -9.938], [2.779, 9.913, -9.936], [6.018, 4.035, -8.586], [2.01, 4.035, -8.586], [2.006, 11.976, -8.533], [6.021, 11.975, -8.534], [6.047, 8.066, -8.467], [1.98, 8.066, -8.467], [8.028, 4.04, -7.153], [4.014, 4.012, -7.142], [4.014, 8.002, -7.091], [4.014, 12.006, -7.086], [8.028, 8.055, -7.062], [8.027, 12.036, -7.067], [4.014, 2.002, -5.699], [4.014, 5.994, -5.672], [4.014, 10.014, -5.666], [8.028, 2.034, -5.699], [8.028, 6.019, -5.678], [8.028, 10.049, -5.644], [6.021, 10.034, -4.257], [6.021, 2.007, -4.257], [6.021, 6.021, -4.257], [2.007, 10.034, -4.257], [2.007, 2.007, -4.257], [2.007, 6.021, -4.257], [6.021, 0.0, -2.838], [6.021, 4.014, -2.838], [6.021, 8.028, -2.838], [2.007, 12.041, -2.838], [2.007, 4.014, -2.838], [2.007, 8.028, -2.838], [0.0, 8.028, -1.419], [0.0, 0.0, -1.419], [0.0, 4.014, -1.419], [4.014, 8.028, -1.419], [4.014, 0.0, -1.419], [4.014, 4.014, -1.419], [0.0, 10.034, 0.0], [0.0, 2.007, 0.0], [0.0, 6.021, 0.0], [4.014, 10.034, 0.0], [4.014, 2.007, 0.0], [4.014, 6.021, 0.0], [2.007, 6.021, 1.419], [2.007, 10.034, 1.419], [2.007, 2.007, 1.419], [6.021, 6.021, 1.419], [6.021, 10.034, 1.419], [6.021, 2.007, 1.419], [2.007, 8.028, 2.838], [2.007, 0.0, 2.838], [2.007, 4.014, 2.838], [6.021, 8.028, 2.838], [6.021, 0.0, 2.838], [6.021, 4.014, 2.838], [4.014, 4.014, 4.257], [4.014, 8.028, 4.257], [4.014, 0.0, 4.257], [8.028, 4.014, 4.257], [8.028, 8.028, 4.257], [8.028, 0.0, 4.257], [4.001, 6.023, 5.675], [4.028, 10.043, 5.679], [4.029, 1.998, 5.681], [8.037, 6.02, 5.679], [8.002, 10.044, 5.68], [8.002, 1.997, 5.682], [2.001, 9.997, 7.054], [2.001, 2.048, 7.059], [6.016, 6.021, 7.074], [2.007, 6.019, 7.12], [6.013, 10.066, 7.144], [6.014, 1.975, 7.148], [1.986, 12.04, 8.43], [6.01, 4.016, 8.484], [6.023, 8.028, 8.486], [2.002, 8.046, 8.519], [2.018, 3.999, 8.526], [5.989, 12.037, 8.673], [8.002, 3.948, 9.897], [4.033, 8.153, 9.908], [8.006, 8.168, 9.919], [4.041, 3.878, 9.937], [3.807, 12.028, 9.996], [0.138, 0.002, 9.973], [4.087, 6.023, 11.186], [7.98, 6.051, 11.211], [8.02, 2.043, 11.455], [4.002, 2.003, 11.518], [3.988, 9.991, 11.509], [0.011, 10.033, 11.52], [5.96, 11.995, 11.991], [2.032, 5.924, 12.639], [6.024, 5.914, 12.714], [2.035, 8.975, 13.384], [2.016, 2.912, 13.395], [6.085, 8.791, 13.36], [6.093, 3.066, 13.417], [0.16, 0.284, 13.647], [4.098, 10.291, 14.951], [0.059, 4.242, 15.006], [0.041, 10.227, 15.089], [4.039, 4.165, 15.071], [4.072, 1.865, 15.169], [4.053, 7.99, 15.208], [0.051, 7.914, 15.198], [0.046, 1.963, 15.376], [6.042, 6.091, 15.562], [2.076, 6.104, 15.569], [6.093, 0.092, 15.648], [2.064, 0.076, 15.656], [6.079, 9.086, 17.051], [6.06, 3.081, 17.094], [2.046, 9.093, 17.066], [2.062, 3.073, 17.099], [0.05, 11.033, 17.328], [0.055, 5.0, 17.266], [4.076, 11.0, 17.269], [4.057, 5.01, 17.298], [0.047, 1.261, 17.771], [0.055, 7.272, 17.633], [4.071, 1.231, 17.628], [4.061, 7.288, 17.657], [6.05, 11.861, 19.182], [6.077, 5.858, 19.154], [2.08, 11.861, 19.18], [2.048, 5.858, 19.161], [0.048, 9.526, 19.145], [0.052, 3.551, 19.152], [4.066, 9.558, 19.149], [4.06, 3.512, 19.159], [0.051, 1.23, 20.595], [0.05, 7.256, 20.609], [4.064, 1.23, 20.605], [4.063, 7.262, 20.595], [0.052, 10.99, 21.091], [0.049, 4.982, 21.098], [4.066, 10.99, 21.128], [4.061, 4.985, 21.068], [6.073, 3.079, 21.169], [6.073, 9.098, 21.172], [2.052, 3.077, 21.173], [2.055, 9.1, 21.17], [6.074, 0.085, 22.778], [6.069, 6.113, 22.753], [2.052, 0.084, 22.78], [2.058, 6.113, 22.752], [0.05, 2.027, 22.926], [0.049, 8.045, 22.916], [4.063, 2.016, 22.905], [4.064, 8.058, 22.915], [0.05, 4.32, 23.464], [0.048, 10.333, 23.479], [4.063, 4.301, 23.4], [4.062, 10.36, 23.536], [6.056, 2.844, 24.857], [6.068, 8.84, 24.844], [2.072, 2.842, 24.858], [2.057, 8.84, 24.844], [0.049, 0.554, 24.829], [0.048, 6.562, 24.799], [4.065, 0.608, 24.821], [4.063, 6.548, 24.788]]}}], "notes_on_the_results": {"notes": ["in cell 1 the two interfaces together are rich in the semiconductor's anions, as the search could choose among a face's endings and add atoms; a real contact with fewer to draw on could have another barrier", "in its cell the two crystals have mixed, so the interface isn't abrupt: the barrier there is that of the mixed layer found, and not of the contact's own crystal and face, and the interface energy includes the heat of that reaction, as far as this thin cell and short search let it go", "the search could add or remove atoms at the chemical potentials given, as if from a reservoir, and the interface energy includes what that gained; had the two crystals been their only source, with pure elements left over, the same cells would give 1.20 J/m², or less if those elements reacted in turn"]}, "run_times": ["structure search with the learned potential PET-MAD (192 atoms): 876 s on 16 vCPUs (AMD EPYC).", "r²SCAN relaxation in our DFT code (192 atoms): 1,387 s on 16 vCPUs (AMD EPYC).", "r²SCAN single point in our DFT code (192 atoms): 1,311 s on 16 vCPUs (AMD EPYC)."]}